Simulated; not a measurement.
{"material": "amorphous La₅₆Si₃₅Ti₉ oxide", "family": "silicate, aluminate and oxynitride glasses", "design": {"Al": 0, "Mg": 0, "Sr": 0, "La": 56, "Y": 0, "Sc": 0, "Ta": 0, "Ti": 9, "nitrogen": 0}, "nominal_atomic_percent": {"La": 20.59, "Si": 12.87, "Ti": 3.31, "O": 63.23}, "method": "A learned potential (a NEP fitted to r²SCAN) cooled 16 melts of about 398 atoms from 3514 K at 7 K/ps in LAMMPS. Anions were kept from pairing in the melts, and any percentage of N in the name is of the anions. The densities and neighbours are the potential's, at 300 K, over the 16 that stayed amorphous. The mean coordination counts the anions around a cation, which lie within 3.2 Å of La, 2.1 Å of Si and 2.55 Å of Ti. The neighbours are counted in the same way. The rest are means over small cells, which the potential quenched faster. r²SCAN in the DFT code relaxed the atoms without spin, in a cell whose volume the potential had set, and HSE06 was run on the result. A gap lies between a cell's highest filled and lowest empty levels at Γ, so tail and defect states count. The formation energy is from the elements' crystals and O₂ and N₂ molecules, with no correction. The quench is many orders of magnitude faster than any real melt's, and the glass has no hydrogen or pores, so a deposited film may be denser or lighter. This composition may crystallise or unmix when it is really melted.", "check_against_measurements": {"summary": "This method's density was compared with 56 measurements on bulk silicate, aluminate and oxynitride glasses, of which 23 were new after the potential's last refit. It was 4% low on average and 11% low at worst, in the only glass with Ta, and a change between two glasses was off by 3.7% (root mean square). Only one glass had Ti, and every one with nitrogen also had Mg, Sr, Sc, Y or La. The number density is the same quantity over the known mean mass, so it has the same errors. No deposited film was compared, and nor was any gap, formation energy or coordination number.", "properties": {"density": {"bar": "met", "least_change_taken_as_resolved": "8%"}, "number density": {"bar": "met", "least_change_taken_as_resolved": "8%"}}}, "density_g_per_cm3": {"mean": 4.915, "standard_error": 0.01}, "atoms_per_nm3": {"mean": 67.399, "standard_error": 0.143}, "mean_coordination": {"mean": 6.0, "standard_error": 0.012}, "formation_energy_ev_per_atom": {"mean": -3.443, "standard_error": 0.007}, "r2scan_gap_ev": {"mean": 3.818, "standard_error": 0.125}, "hse06_gap_ev": {"mean": 5.085, "standard_error": 0.124}, "each_glass_density_g_per_cm3": [4.965, 4.861, 4.956, 4.874, 5.008, 4.868, 4.923, 4.881, 4.893, 4.939, 4.914, 4.946, 4.91, 4.923, 4.893, 4.881], "neighbours": {"La": {"O": {"number": 7.399, "distance_angstrom": 2.57}}, "Si": {"O": {"number": 4.001, "distance_angstrom": 1.638}}, "Ti": {"O": {"number": 5.071, "distance_angstrom": 1.938}}}, "small_cells": {"asked": 6, "relaxed": 6, "with_hse06": 6, "whose_relaxation_ended_early": 0, "with_crystalline_order": 0}, "run_times": ["a learned potential's quench at 7 K/ps in LAMMPS, 4 melts to a run, 4 runs (397 to 400 atoms): 3,606 to 3,753 s each on 4 vCPUs (AMD EPYC).", "a learned potential's quench of 6 small cells in LAMMPS (79 atoms): 204 s on 4 vCPUs (AMD EPYC).", "r²SCAN relaxation, 6 runs (76 to 79 atoms): 33 to 76 s each on 16 vCPUs (AMD EPYC).", "r²SCAN single point, 6 runs (76 to 79 atoms): 7 to 14 s each on 16 vCPUs (AMD EPYC).", "HSE06 single point, 6 runs (76 to 79 atoms): 52 to 107 s each on 16 vCPUs (AMD EPYC)."]}